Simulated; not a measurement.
{"formula": "PrNi2As2", "space_group": "I4/mmm", "property": "surface energy and work function", "of": {"face": "(0 0 1)", "terminations": ["Pr, with As at 1.35 Å beneath it as cut", "As, with 2 Ni at 1.15 Å beneath it as cut"]}, "method": {"name": "r²SCAN on a slab", "program": "our DFT code", "known_error": "In our r²SCAN tests, work functions were 0.2 eV too low on average and up to 0.7 (37 faces of 16 crystals), and five elements' mean surface energies within 21% of measurement; compounds' are untested."}, "notes": ["The slab has no spin, so any moment that Ni would take up at the face is left out.", "The surface stress is rough: in our test on one face of a metal, it went from 0.8 to 1.9 N/m with the mesh and the thickness.", "The cut breaks 23.8 Pr–As (3.20 Å), 23.8 Pr–Ni (3.24 Å) and 6.0 As–As (2.71 Å) bonds per nm², for the two new faces together.", "The slab's two sides differ, so its energy and stress are their means, and any pair of numbers is in the order of the terminations.", "The slab is bare and stoichiometric. A learned potential (PET-OMat) chose its cut and starting positions, from which r²SCAN relaxed it, with its middle held. A reconstruction may have been missed, and no other thickness was tried.", "The remaining notes are on the crystal's structure and ground state.", "A real form can lie above another if it is made at high pressure or temperature. DFT can also misrank two forms, as r²SCAN puts rutile above anatase, and hcp Co above bcc.", "Pr is calculated as trivalent, with its 4f electrons held in the core, so their moment and levels are left out. Its PAW file is pslibrary's, regenerated with an added f projector that was set by agreement with VASP."], "caution": "The crystal's structure or ground state is in some doubt; see the notes after the results.", "structure": {"cell": {"a": 4.099, "c": 10.04}, "sites": [["Pr", "2a", 0, 0, 0], ["Ni", "4d", 0, 0.5, 0.25], ["As", "4e", 0, 0, 0.365]], "relaxed_in": "r²SCAN", "starting_structure": "a calculated one from the Materials Project", "slab": {"atoms": 30, "thickness_A": 15.1, "surface_cell": {"a": 4.1, "b": 8.2, "gamma": 90.0}}}, "values": {"mean_surface_energy_J_per_m2": 1.12, "work_function_eV": [2.7, 4.87], "mean_tensile_surface_stress_averaged_over_directions_N_per_m": 0.7, "outer_atoms_move_out_from_slab_middle_A": [{"Pr": -0.34}, {"As": -0.04}]}, "ground_state": {"method": "r²SCAN", "program": "our DFT code", "energy_above_hull_meV_per_atom": 22, "magnetic_order_without_4f_moments": "none"}, "notes_on_the_results": {"notes": ["Relaxing doubles the face's cell.", "Another cut of this face gives 1.06 J/m².", "The remaining notes are on the crystal's structure and ground state.", "The crystal lies 22 meV per atom above another structure of this formula, one from the Materials Project in space group P4/nmm."]}, "run_times": {"this_property": ["The learned potential PET-OMat, first guess at the structure, which DFT may not use (5 atoms): 9 s on 4 vCPUs (Intel Xeon).", "The learned potential PET-OMat, screening and relaxations of candidate slabs, 3 runs (at most 112 atoms): from 42 s (1 face) to 2.5 min (12 faces) on 16 vCPUs (AMD EPYC), summing to 3.9 min.", "Our DFT code, r²SCAN relaxation in a fixed cell, 4 runs (cell with vacuum): from 46 s to 2.0 min (both of those: 30 atoms, 45 k-points, 4 steps) on 16 vCPUs (Intel Xeon), summing to 5.7 min.", "Our DFT code, r²SCAN single point, 5 runs: from 55 s (20 atoms, 196 k-points, cell with vacuum) to 2.2 min (30 atoms, 98 k-points, cell with vacuum) on 16 vCPUs (Intel Xeon), summing to 7.2 min.", "Our DFT code, r²SCAN single point, 2 runs (5 atoms): 78 s (3,528 k-points) and 96 s (2,450 k-points) on 4 vCPUs (Intel Xeon).", "Together these used 4.7 vCPU-hours.", "These runs were for 4 cuts of its faces together."]}}